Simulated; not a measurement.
{"formula": "Ti5WC6", "space_group": "C2/m", "property": "relaxed structure and formation energy", "method": {"name": "r²SCAN", "program": "dft", "known_error": "On alloys and other crystals with few anions or none in our tests, it missed measured formation enthalpies by 0.05 eV per atom and volumes by 1.5% on average. Its competing phases and elements may have used any of our builds. Put on one zero, their energies agreed within 0.13 meV per atom in nine of ten, but about one magnetic run in fifty ended in another state."}, "notes": ["A learned potential took the relaxation's first steps, and DFT finished it. No distortion of lower symmetry was looked for, except any that an order of spins or orbitals brings, so the crystal may be unstable against one.", "The values with spin–orbit coupling rest on a further run, with no atom moved. All the others leave it out.", "The hull is built from a list of measured and predicted phases of these elements, in the same method. Most of those were relaxed by a learned potential and then loosely by DFT, which in a few left the potential's cell as it was.", "In our tests the cohesive energies of 22 transition metals missed by 0.4 eV per atom on average, and a compound carries its elements' errors in proportion.", "The states at the Fermi level are averaged over about 0.1 eV.", "A label such as Ti1 counts that element's sites, in the structure's order.", "The formation energy is relative to ω-Ti (lower in r²SCAN than its usual form), bcc W and graphite.", "Our list of phases has no other structure of this formula, so none was compared."], "values": {"formation_energy_eV_per_atom": -0.87, "energy_above_hull_meV_per_atom": 0, "cohesive_energy_eV_per_atom": 7.29, "band_gap_eV": 0.0, "states_at_fermi_level_per_eV_per_atom": 0.28, "unenhanced_sommerfeld_coefficient_mJ_per_K2_per_mol_of_atoms": 0.67, "density_g_per_cm3": 6.77, "volume_Å3_per_atom": 10.12, "magnetic_order": "none", "formation_energy_with_spin_orbit_eV_per_atom": -0.865, "band_gap_with_spin_orbit_eV": 0.0, "states_at_fermi_level_with_spin_orbit_per_eV_per_atom": 0.29, "dimensions_of_bonding": 3, "is_polar": false, "nearest_neighbours_Å": {"W–C": 2.15, "Ti–C": 2.16}, "neighbours": {"Ti1": "6 C (4 at 2.16 and 2 at 2.17 Å), 10 Ti (2 at 3.04, 4 at 3.06 and 4 at 3.07 Å) and 2 W at 3.06 Å [TiC₆ octahedron]", "Ti2": "6 C (4 at 2.16 and 2 at 2.17 Å), 10 Ti at 3.04 to 3.09 Å and 2 W at 3.07 Å [TiC₆ octahedron]", "Ti3": "6 C at 2.16 Å, 9 Ti (2 at 3.05 and 7 at 3.06 Å) and 3 W at 3.06 Å [TiC₆ octahedron]", "W": "6 C at 2.15 Å and 12 Ti (8 at 3.06 and 4 at 3.07 Å) [WC₆ octahedron]", "C1": "1 W at 2.15 Å and 5 Ti (2 at 2.16 and 3 at 2.17 Å)", "C2": "1 W at 2.15 Å and 5 Ti at 2.16 Å"}, "lowest_mixture_of_other_formulas": [{"formula": "TiC", "space_group": "Fm-3m", "share_of_atoms": 0.5, "formation_energy_eV_per_atom": -0.98, "structure_is_from": "the Materials Project"}, {"formula": "Ti2WC3", "space_group": "P6_3/mmc", "share_of_atoms": 0.5, "formation_energy_eV_per_atom": -0.743, "structure_is_from": "our own calculations"}], "energy_above_that_mixture_meV_per_atom": -8}, "structure": {"cell": {"a": 5.297, "b": 9.177, "c": 5.298, "beta": 109.47}, "sites": [["Ti", "2a", 0, 0, 0], ["Ti", "4g", 0, 0.3316, 0], ["Ti", "4h", 0, 0.1665, 0.5], ["W", "2d", 0, 0.5, 0.5], ["C", "4i", 0.251, 0, 0.7491], ["C", "8j", 0.2491, 0.3339, 0.7487]], "relaxed_in": "r²SCAN", "before_relaxation": {"source": "a calculated one from the Alexandria database", "space_group": "C2/m", "cell": {"a": 5.313, "b": 9.205, "c": 5.314, "beta": 109.55}, "sites": [["Ti", "2a", 0, 0, 0], ["Ti", "4g", 0, 0.3316, 0], ["Ti", "4h", 0, 0.1665, 0.5], ["W", "2d", 0, 0.5, 0.5], ["C", "4i", 0.2508, 0, 0.7497], ["C", "8j", 0.2494, 0.3335, 0.7489]]}}, "notes_on_the_results": {"notes": ["Through their 6 C, Ti1 and Ti2 each share edges with 10 Ti and 2 W, and corners with 4 Ti (Ti–C–Ti 179 to 180°) and 2 W. Through its 6 C, Ti3 shares edges with 9 Ti and 3 W, and corners with 6 Ti (Ti–C–Ti 179 to 180°). Through its 6 C, W shares edges with 12 Ti, and corners with 6 Ti.", "The relaxed crystal is itself among the listed phases, one from Alexandria.", "No lower state came from starting with parallel spins."]}, "run_times": {"relaxation_and_ground_state": ["The learned potential PET-MAD, first guess at the structure, which DFT may not use (12 atoms): 13 s on 4 vCPUs (Intel Xeon).", "r²SCAN single point, 2 runs (12 atoms): 12 s (84 k-points, spin-polarised) and 13 s (288 k-points, light settings) on 4 vCPUs (AMD EPYC).", "r²SCAN single point, 3 runs (12 atoms): from 8 s (288 k-points, spin-polarised, light settings) to 11 s (768 k-points) on 16 vCPUs (AMD EPYC), summing to 28 s.", "r²SCAN relaxation (12 atoms, 288 k-points, 5 steps): 9 s on 16 vCPUs (AMD EPYC).", "r²SCAN single point with band energies (12 atoms, 420 k-points, bands at 498 k-points): 14 s on 16 vCPUs (AMD EPYC).", "r²SCAN single point with density of states (12 atoms, 180 k-points, 1,440-point k-mesh for the density of states): 10 s on 16 vCPUs (AMD EPYC).", "r²SCAN+SOC single point with density of states (12 atoms, 180 k-points, 1,440-point k-mesh for the density of states): 35 s on 16 vCPUs (AMD EPYC).", "Together these used 28 vCPU-minutes."]}}